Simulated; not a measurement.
{"formula": "Na2Se", "space_group": "Fm-3m", "property": "relaxed structure and ground state", "method": {"name": "r²SCAN", "program": "VASP 6.6.1", "in_general": "The crystal is relaxed with density functional theory in VASP, a plane-wave PAW code, using r²SCAN, a meta-GGA functional, with spin. DFT starts from a learned potential's guess (PET-MAD or PET-OMat) where that lies near the starting structure, and from the starting structure too where the guess goes far. A few collinear magnetic orders are tried wherever a moment survives, and the relaxation keeps the starting symmetry unless such an order lowers it. All this is at 0 K, for perfectly ordered crystals, without zero-point energy, spin–orbit coupling, a Hubbard U or long-range dispersion forces. VASP gives the energies, forces and stresses, and our own optimiser moves the atoms and the cell, with the stress corrected for the finite cutoff."}, "structure": {"cell": {"a": 6.768}, "sites": [["Na", "8c", 0.25, 0.25, 0.25], ["Se", "4a", 0, 0, 0]], "relaxed_in": "r²SCAN", "starting_structure": "a measured one from the Crystallography Open Database", "before_relaxation": {"space_group": "Fm-3m", "cell": {"a": 6.809}, "sites": [["Na", "8c", 0.25, 0.25, 0.25], ["Se", "4a", 0, 0, 0]]}}, "values": {"volume_Å3_per_atom": 25.83, "density_g_per_cm3": 2.68, "formation_energy_eV_per_atom": -1.275, "cohesive_energy_eV_per_atom": 2.84, "band_gap_eV": 2.7, "least_direct_gap_eV": 2.7, "magnetic_order": "none"}, "measured": ["Measured at an unlisted temperature: a = 6.809 Å (Zintl et al., Zeitschrift für Elektrochemie und angewandte physikalische Chemie 40, 588, 1934; COD 1011378). Cells that old were often given in kX units, and so may be 0.2% too short. The relaxed volume is 1.8% smaller."], "notes_on_the_results": {"notes": ["Relaxed Na₂Se: space group Fm-3m, 3 atoms in the primitive cell, 25.83 Å³ per atom, 2.68 g/cm³", "Neighbours: Na has 4 Se at 2.93 Å [NaSe₄ tetrahedron]. Se has 8 Na at 2.93 Å [SeNa₈ cube]. The shortest Na–Na distance is 3.38 Å.", "Formation energy: −1.275 eV per atom, from bcc Na (space group Im-3m) and trigonal Se (space group P3_121).", "Magnetism: no moments survive from a start with parallel spins.", "Band gap (r²SCAN): 2.70 eV, direct, at Γ."]}, "run_times": {"this_calculation": ["VASP, r²SCAN single point, 2 runs (3 atoms): 25 s (4×4×4 k-mesh, spin-polarised, light settings) and 37 s (7×7×7 k-mesh) on 4 vCPUs (Intel Xeon).", "The learned potential PET-OMat, finite-difference Hessian to precondition DFT's relaxation (3 atoms): 7 s on 4 vCPUs (AMD EPYC).", "VASP, r²SCAN relaxation (3 atoms, 4×4×4 k-mesh, 3 steps): 64 s on 4 vCPUs (Intel Xeon).", "VASP, r²SCAN single point with band energies (3 atoms, 5×5×5 k-mesh, bands at 56 k-points): 72 s on 4 vCPUs (Intel Xeon).", "Together these used 14 vCPU-minutes."]}}